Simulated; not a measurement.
{"formula": "SrOs4Sb12", "space_group": "Im-3", "property": "optical response and colour of a metal", "method": {"name": "r²SCAN", "program": "dft", "known_error": "In our tests on 21 metals, its reflectance near 633 nm missed the measured one by 4 percentage points in the median, but by 19 to 28 in copper, TiN and AuAl₂, and in an earlier test by 38 in VN."}, "notes": ["The spectrum is that of independent particles, without local fields or spin–orbit coupling. The free electrons' damping isn't calculated, but taken as 0.1 eV. The transitions between bands are smeared by 0.1 eV, and their lifetimes, which would smooth peaks and dips, are left out.", "A reflectance is a flat surface's at normal incidence, and the colour is that of its mirror reflection in daylight. They and ε are means over polarisations. The film is free-standing and has that mean ε, and the sunlight is AM1.5G. The sphere is far smaller than the wavelength, and a value for a range is a mean over photon energy.", "The lowest plasmon is taken as the first energy at which ε₁ rises through zero with an ε₂ under 2, or under 5 if that zero is sharp. The strongest peak of energy loss can lie far higher. Over 8 eV ε₁ often grazes zero, so the plasmon can be many eV wide, and another zero could have counted. Its energy hasn't been tested against measurement."], "structure": {"cell": {"a": 9.384}, "sites": [["Sr", "2a", 0, 0, 0], ["Os", "8c", 0.25, 0.25, 0.25], ["Sb", "24g", 0, 0.1574, 0.342]], "relaxed_in": "r²SCAN", "starting_structure": "a calculated one from the Open Quantum Materials Database"}, "values": {"unscreened_plasma_energy_of_free_electrons_eV": 2.02, "lowest_plasmon_eV": 16.33, "interband_onset_eV": null, "reflectance_percent": {"450 nm": 50, "550 nm": 49, "633 nm": 47, "650 nm": 45}, "permittivity_at_633_nm": {"ε1": 26, "ε2": 8.7}, "interband_ε2": {"0.5 eV": 21, "0.75 eV": 6.2, "1 eV": 7.0, "1.25 eV": 6.3, "1.5 eV": 4.4, "2 eV": 11, "3 eV": 24, "5 eV": 12}, "colour_CIELAB": {"L*": 75, "a*": 2, "b*": -2, "C*": 2}, "sunlight_absorbed_by_an_opaque_piece_percent": 57, "daylight_through_a_10_nm_film_percent": 21, "absorption_of_a_small_sphere_in_water_um2_per_um3": {"400 to 700 nm": 5.7, "700 to 1350 nm": 2.6}, "mean_interband_ε2_from_800_to_2500_nm": 7.4}, "ground_state": {"method": "r²SCAN", "program": "dft", "energy_above_hull_meV_per_atom": 0, "magnetic_order": "none"}, "notes_on_the_results": {"notes": ["The mean ε₁ first rises through zero at 0.75 eV, but with an ε₂ of 7.3 that is too damped to count as a plasmon. The lowest zero that is sharp, or has little loss, is the plasmon at 16.33 eV.", "Up to 8 eV, the mean ε₂ of the transitions between bands has a local peak of 26 at 3.4 eV. It is already over 1 at 0.3 eV, the lowest energy that is looked at, so no onset is given. A clear window, in which it stays under 1 just above the plasmon, is looked for only where the plasmon lies under 5 eV.", "Between 0.5 and 5 eV, a small sphere of it in water absorbs with its most prominent peak at 0.73 eV, where its cross-section for each volume is 9.3 μm² per μm³ and ε is −1.2 + 7.7i. By 5 eV that cross-section has risen further, to 45. The sphere's plasmon needs ε₁ near −3.5 and a small ε₂.", "The remaining notes are on the crystal's structure and ground state.", "The ground state's Fermi level lies about 0.8 eV below a gap of about 0.7 eV, with 2 holes between them for every 17 atoms."]}, "run_times": {"this_property": ["r²SCAN single point with independent-particle optics (17 atoms, 6×6×6 k-mesh, 268 bands, k·p interpolation between the k-points): 2.6 min on 4 vCPUs (AMD EPYC)."]}}